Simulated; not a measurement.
{"formula": "TiMo6", "space_group": "R-3m", "property": "relaxed structure and formation energy", "method": {"name": "r²SCAN", "program": "dft", "known_error": "On alloys and other crystals with few anions or none in our tests, it missed measured formation enthalpies by 0.05 eV per atom and volumes by 1.5% on average. Its competing phases and elements may have used one too. Put on one zero, their energies agreed within 0.13 meV per atom in nine of ten, but about one magnetic run in fifty ended in another state."}, "notes": ["A learned potential took the relaxation's first steps, and DFT finished it. No distortion of lower symmetry was looked for, except any that an order of spins or orbitals brings, so the crystal may be unstable against one.", "The hull is built from a list of measured and predicted phases of these elements, in the same method. Most of those were relaxed by a learned potential and then loosely by DFT, which in a few left the potential's cell as it was.", "In our tests the cohesive energies of 22 transition metals missed by 0.4 eV per atom on average, and a compound carries its elements' errors in proportion.", "The states at the Fermi level are averaged over about 0.1 eV.", "A label such as Mo1 counts that element's sites, in the structure's order.", "The formation energy is relative to ω-Ti (lower in r²SCAN than its usual form) and bcc Mo.", "Our list of phases has no other structure of this formula, so none was compared."], "structure": {"cell": {"a": 4.447, "c": 19.139}, "sites": [["Ti", "3a", 0, 0, 0], ["Mo", "6c", 0, 0, 0.1445], ["Mo", "6c", 0, 0, 0.2844], ["Mo", "6c", 0, 0, 0.4269]], "relaxed_in": "r²SCAN", "before_relaxation": {"source": "a guess, made by putting other elements into another crystal's structure, and relaxing or resizing it with learned potentials", "space_group": "R-3m", "cell": {"a": 4.465, "c": 19.15}, "sites": [["Ti", "3a", 0, 0, 0], ["Mo", "6c", 0, 0, 0.145], ["Mo", "6c", 0, 0, 0.2845], ["Mo", "6c", 0, 0, 0.4265]]}}, "values": {"formation_energy_eV_per_atom": -0.102, "energy_above_hull_meV_per_atom": 2, "cohesive_energy_eV_per_atom": 5.6, "band_gap_eV": 0.0, "states_at_fermi_level_per_eV_per_atom": 0.46, "unenhanced_sommerfeld_coefficient_mJ_per_K2_per_mol_of_atoms": 1.08, "density_g_per_cm3": 9.48, "volume_Å3_per_atom": 15.61, "magnetic_order": "none", "dimensions_of_bonding": 3, "is_polar": false, "nearest_neighbours_Å": {"Mo–Mo": 2.68, "Ti–Mo": 2.73}, "neighbours": {"Ti": "14 Mo (6 at 2.73, 2 at 2.77 and 6 at 3.13 Å)", "Mo1": "13 Mo (7 at 2.68 to 2.75 and 6 at 3.15 Å) and 1 Ti at 2.77 Å", "Mo2": "11 Mo (5 at 2.68 to 2.73 and 6 at 3.15 to 3.18 Å) and 3 Ti at 2.73 Å", "Mo3": "11 Mo (8 at 2.71 to 2.80 and 3 at 3.15 Å) and 3 Ti at 3.13 Å"}, "lowest_mixture_of_other_formulas": [{"formula": "Ti2Mo13", "space_group": "P-1", "share_of_atoms": 0.857, "formation_energy_eV_per_atom": -0.098, "structure_is_by_analogy": true}, {"formula": "TiMo4", "space_group": "R-3m", "share_of_atoms": 0.143, "formation_energy_eV_per_atom": -0.137, "structure_is_from": "OQMD"}], "energy_above_that_mixture_meV_per_atom": 2}, "notes_on_the_results": {"notes": ["The relaxed crystal is itself among the listed phases, one built by analogy with a form of VMo₆.", "No lower state came from starting with parallel or opposed spins."]}, "run_times": {"relaxation_and_ground_state": ["The learned potential PET-MAD, first guess at the structure, which DFT may not use (7 atoms): 24 s on 4 vCPUs (AMD EPYC).", "r²SCAN single point, 9 runs: from 6 s (7 atoms, 320 k-points, light settings) to 18 s (7 atoms, 320 k-points, spin-polarised, light settings) on 4 vCPUs, summing to 89 s.", "r²SCAN single point, 2 runs (14 atoms, spin-polarised, light settings): 12 s (160 k-points) and 13 s (196 k-points) on 16 vCPUs (AMD EPYC).", "r²SCAN relaxation (7 atoms, 392 k-points, 6 steps): 16 s on 4 vCPUs (AMD EPYC).", "r²SCAN relaxation (7 atoms, 864 k-points, 4 steps): 7 s on 16 vCPUs (AMD EPYC).", "r²SCAN single point with band energies (7 atoms, 392 k-points, bands at 213 k-points): 18 s on 4 vCPUs (AMD EPYC).", "Together these used 18 vCPU-minutes."]}}